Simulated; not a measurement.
{"defect": "a vacancy of O", "passivant": "2 F", "place": "0.4 Å into the amorphous HfSiO₄ from interface 1, the upper (001) face of Si under HfSiO₄", "stack": "HfSiO₄ on Si(001)", "series": ["the passivants of one O vacancy (at O110, a vacancy of O) in a stack of HfSiO₄ on Si(001), by the passivant"], "model": "The clean cell has 234 atoms and is 10.9 × 10.9 Å in the plane. It repeats 17 Å of Si and 16 Å of amorphous HfSiO₄, with no vacuum. The cell is a periodic stack of 17 Å of Si(001), at its own r²SCAN lattice in the plane, and 16 Å of amorphous HfSiO₄, of about 5.5 g/cm³. The channel's two faces have 24 Si–O and 4 Si–H bonds, and 2 Si–Si between their own atoms. The film has just enough oxygen to close every shell. The learned potentials NEP89 and PET-MAD melted the film and cooled it over about 160 ps, with restraints that kept the faces' chosen bonds, the layers and a small dipole, and kept it from crystallising. It was chosen from several such quenches for a clean gap and a weak field in the channel, in r²SCAN. r²SCAN made and undid 24 defects in it, to let it settle, and relaxed its atoms and its period. A real interface has many local structures, and this is only one model.", "method": "Plane-wave PAW DFT in our DFT code, with waves that fade out about a cutoff of 510 eV and end at 561, the one k-point (¼, ¼, ¼) and 0.01 eV of Gaussian smearing. The meta-GGA r²SCAN and the screened hybrid HSE06 each relaxed all the atoms, at a fixed lattice. The learned potential PET-MAD, which knows no charge, relaxed 42 starts of the bare defect and 56 with the passivant, and proposed their forms. Rough neutral single points, and then the relaxed states' orbitals, suggested which charges could be stable with the Fermi level between about -1.6 and 2.7 eV on HSE06's scale below. No charge past ±4 was tried, nor past ±2 in a cell that differs from the clean one only by an O atom or an added H. r²SCAN relaxed the likeliest forms, and any that were built by rule, with the charge +2, +1 or 0 when bare and 0 with the passivant. In each charge that the bare defect or the passivated one held, it also relaxed any new form among the lowest two that another learned potential found from those forms and 32 or more distortions. For the bare and the passivated defect that search had two rounds, whose starts and forms are counted together, repeats included. The second had more and other distortions, and handed up to twice as many forms to r²SCAN. HSE06 relaxed the lowest of them, and further starts. Each charge's lowest state was then solved again with a free spin and a search for lower electronic states. A charge counts only if it stays at the defect, and its periodic images are removed by this study's own solution of Komsa and Pasquarello's model for layered dielectrics. The single points are only of the charges that HSE06 holds. So small a cell can't show a shallow level. A layer's band edges are calculated apart, in the same functional on a k-mesh, and lined up by the potential at its inner atoms. They are the bulk material's, and lack a thin layer's confinement, though a monolayer's are those of the lone sheet. A crystal's have r²SCAN's shift from spin–orbit coupling, which nothing else has, and a glass's lie in the tails of its bands. No energy has vibrations or temperature.", "known_errors": "Against 10 measured activation energies of H₂'s reaction with dangling bonds and of the H's loss, with zero-point terms, HSE06 was 0.35 eV off on average (16% of their size). That missed our marks, but beat predicting no change between like cases. The others' mean misses were: HISS 0.36 eV (17%), r²SCAN 0.39 eV (18%). At the Si and Ge of a channel, its barriers counted from H₂ in the gas were on average 0.33 eV too low (21%), and its energies to free an H atom 0.48 eV too high (18%). Some of the measured barriers count from H₂ dissolved in the oxide, which could move that first error by 0.1 eV (6%) either way. Those are all in Si, SiGe, SiC or SiO₂, and no other material's, passivant's or step's energy was checked. r²SCAN's anharmonic X–H stretches were on average 2.6% from 12 measured ones, some of them on free surfaces. That failed our check, as it did no better between like cases than predicting no change. Against 10 measured levels of dangling bonds at Si and SiC under SiO₂, HSE06 was 0.58 eV off on average (28% of the gap). That failed our check, as it did no better between like cases than predicting no change. On Si its +1/0 levels were on average 0.31 eV too low (28%), and its 0/−1 levels 0.13 eV too high (12%). On SiC those of a C adatom over a second-layer C, which may not be the measured centre, were 2.01 eV too high (62%). Against 46 measured levels of main-group defects in bulk crystals, placed in the middle of such stacks' channels, HSE06 gave a value for 43, and was 0.13 eV off on average (7% of the gap). That missed our marks, but beat predicting no change between like cases. Against 24 measured levels of transition metals placed likewise, HSE06 was 0.18 eV off on average (13% of the gap). That passed our check. Against 9 measured levels in insulators, which are less surely assigned, HSE06 gave a value for 7, and was 0.54 eV off on average (8% of the insulator's calculated gap), mostly too low. That missed our marks, but beat predicting no change between like cases. Against 36 measured valence offsets at insulators, HSE06 was 0.73 eV off on average (36% of their size), mostly too low. That missed our marks, but beat predicting no change between like cases. HSE06's isotropic hyperfine couplings were a median of 22% from 9 measured ones. That missed our marks, but beat predicting no change between like cases. A 4×4 k-mesh moved r²SCAN's formation energies of seven defects by up to 0.03 eV (about 1%) in a stack on Si that is 12 Å wide, and a Si vacancy's by 0.18 eV (about 5%) in one of 11 Å. The search for forms had one round unless the method says two, and it can miss a lower one, above all in a glass. After one round, a harder search put some charge over 0.1 eV lower in r²SCAN in 18 of 70 random defects, by 0.55 eV on average (19% of those formation energies) and up to 1.3. After two, a third round did so in 8 of 50 others, by 0.47 eV on average (23% of those formation energies) and up to 1.0. A state with fewer than two unpaired electrons had our DFT code's light search for lower electronic states, and its standard one lowered none of 180 such states. In 139 defects, VASP's r²SCAN levels on the same structures differed by 0.02 eV on average (0.8% of the first layer's HSE06 gap). In 73 cases drawn at random, a wider search from another seed found a passivated form over 0.1 eV lower in r²SCAN for 21, by up to 3.44 eV (74% of its binding energy). In 69 cases, VASP's r²SCAN binding energy on the same structures differed by 0.03 eV on average (0.5%).", "notes": ["The lone interstitial: In HSE06's charge −1 it brings the new bond Hf198–F235.", "Bare: No vacancy was annealed. An ionic glass can close up around an ionised one, so charge +2 may reach lower forms, which would raise its levels. In two bulk cells of amorphous IGZO, anneals gained 0.5 to 0.9 eV, though much of that may have been the glass's own ageing.", "Bare: The defect may have further levels in its own layer's wider gap, since a charge whose orbital lies in the bands of Si can't be kept on it here.", "Bare: At a level outside the gap of Si, one of the two charges would in time give its carrier to those bands. It stays at the defect here, since this thin cell's gap is wider or its own atoms hold it.", "With the passivant: No other charge was run, as no form had an orbital at the defect that could take one in that range. This cell can't show a shallow level.", "With the passivant: The defect may have further levels in its own layer's wider gap, since a charge whose orbital lies in the bands of Si can't be kept on it here."], "conventions": "Edges, levels and orbitals count from each functional's own valence edge of Si, where that layer comes nearest to the bare defect, though a lone interstitial inside that layer counts from the edge at its own place. A built-in field makes that edge vary with depth, which moves any energy that changes the charge. A binding energy is what it takes to remove the passivant, and a reaction energy is negative where passivation gives energy off. An energy at an edge or at mid-gap has the Fermi level there in Si, and each defect in its lowest held charge. Atoms keep their numbers in the clean stack, added ones follow those, and z runs across the layers. Each near atom is at its periodic image nearest the defect, so a bond may cross the cell's edge. An IAO charge is an atom's charge in our DFT code's intrinsic atomic orbitals.", "band_edges_eV": {"HSE06": {"Si": {"valence": 0.0, "conduction": 1.13}, "amorphous HfSiO₄": {"valence": -2.77, "conduction": 3.13}}, "HISS": {"Si": {"valence": 0.0, "conduction": 1.41}, "amorphous HfSiO₄": {"valence": -3.17, "conduction": 3.57}}, "TASK": {"Si": {"valence": 0.0, "conduction": 1.0}, "amorphous HfSiO₄": {"valence": -2.51, "conduction": 3.2}}, "r²SCAN": {"Si": {"valence": 0.0, "conduction": 0.76}, "amorphous HfSiO₄": {"valence": -2.22, "conduction": 2.53}}, "G₀W₀ from HSE06, in the bulk crystal, on HSE06's scale, with no like correction to the defect's levels": {"known_error": "G₀W₀'s edges aren't shown to be better than the hybrids'. It has no vertex terms or vibrations, its gap of Si is 1.41 eV, or 26% over the 1.12 measured at room temperature, and a start from r²SCAN made seven crystals' gaps 6 to 15% narrower.", "Si": {"valence": -0.55, "conduction": 0.86}}}, "binding_energy_eV": {"against 2 free F atoms": {"with both in charge 0": {"HSE06": 10.1, "HISS": 10.42, "r²SCAN": 10.66}, "at the valence edge": {"HSE06": 10.1, "HISS": 10.16, "r²SCAN": 10.66}, "at mid-gap": {"HSE06": 10.1, "HISS": 10.42, "r²SCAN": 10.66}, "at the conduction edge": {"HSE06": 10.1, "HISS": 10.42, "r²SCAN": 10.66}}, "against 2 separate atoms of interstitial F, as found at one place 6.8 Å into the amorphous HfSiO₄": {"at the valence edge, where HSE06 gives that the charge −1": {"HSE06": 1.66, "r²SCAN": 1.15}, "at mid-gap, where HSE06 gives that the charge −1": {"HSE06": 0.54, "r²SCAN": 0.39}, "at the conduction edge, where HSE06 gives that the charge −1": {"HSE06": -0.59, "r²SCAN": -0.37}}}, "reaction_energy_at_mid-gap_eV": {"exchanging atoms with F₂ molecules": {"HSE06": -8.55, "HISS": -9.12, "r²SCAN": -8.95}, "from 2 HF, giving off H₂": {"HSE06": -2.74, "HISS": -3.04, "r²SCAN": -3.32}}, "effect on the gap of Si": {"bare, it is neutral across the gap; with the passivant, it is neutral across the gap": ["HSE06", "r²SCAN"], "bare, it has a deep level in the gap; with the passivant, it is neutral across the gap": ["HISS"]}, "lowest_held_charges_as_the_Fermi_level_rises_through_that_gap": {"bare": {"HSE06": ["0"], "HISS": ["+2", "+1", "0"], "TASK": ["0"], "r²SCAN": ["0"]}, "passivated": {"HSE06": ["0"], "HISS": ["0"], "r²SCAN": ["0"]}}, "charge_transition_levels_eV": {"bare": {"+2/+1, which are never the lowest together in HSE06": {"HSE06": -0.03, "HISS": 0.1, "TASK": -0.41}, "+2/0": {"HSE06": -0.04, "HISS": 0.13, "TASK": -0.4, "r²SCAN": -0.31}, "+1/0, which are never the lowest together in HSE06": {"HSE06": -0.04, "HISS": 0.15, "TASK": -0.4}}, "passivated": "No deep level was found."}, "agreement_of_the_functionals": {"spread_of_the_binding_energy_at_mid-gap": "0.56 eV, or 6% of HSE06's binding energy", "all_give_the_reaction_with_the_elements_one_sign": true, "all_give_one_effect_on_the_gap": false}, "bare_at_mid-gap_in_HSE06": [{"charge": "0", "net_spin_moment_mu_B": 0, "atoms": [{"atom": "Si99", "bonds_angstrom": {"O106": 1.671, "Si89": 2.358, "Si96": 2.365, "Hf178": 2.792}, "bond_angles_degrees": [101.0, 102.2, 105.8, 108.1, 115.6, 122.4], "iao_charge": 0.31, "iao_charge_in_the_clean_stack": 1.07}, {"atom": "Hf178", "bonds_angstrom": {"O203": 1.926, "O111": 1.942, "O170": 2.138, "O171": 2.188, "O192": 2.765, "Si99": 2.792}, "iao_charge": 1.48, "iao_charge_in_the_clean_stack": 1.65}, {"atom": "O111", "bonds_angstrom": {"Si100": 1.616, "Hf178": 1.942}, "bond_angles_degrees": [178.4], "iao_charge": -0.81, "iao_charge_in_the_clean_stack": -0.84}, {"atom": "Hf196", "bonds_angstrom": {"O192": 1.93, "O209": 1.951, "O147": 2.075, "O220": 2.126, "O133": 2.216, "O105": 2.516}, "iao_charge": 1.65, "iao_charge_in_the_clean_stack": 1.66}], "distances_across_the_defect_angstrom": {"Si99–Hf178": 2.79}, "new_bonds_angstrom": {"Si99–Hf178": 2.79}, "broken_bonds_angstrom": {"O111–Hf196": 3.31}, "largest_move_of_a_host_atom_angstrom": {"within 5 Å": 0.78, "beyond": 0.3}, "included_correction_for_periodic_images_eV": -0.03}], "passivated_in_HSE06": [{"charge": "0", "net_spin_moment_mu_B": 0, "atoms": [{"atom": "F235", "bonds_angstrom": {"Si99": 1.682, "Hf178": 2.231}, "bond_angles_degrees": [134.0], "iao_charge": -0.47}, {"atom": "F236", "bonds_angstrom": {"Hf178": 1.977}, "iao_charge": -0.55}, {"atom": "Si99", "bonds_angstrom": {"O106": 1.62, "F235": 1.682, "Si89": 2.295, "Si96": 2.32}, "bond_angles_degrees": [99.1, 103.2, 107.1, 109.3, 116.1, 120.6], "iao_charge": 1.05, "iao_charge_in_the_clean_stack": 1.07}, {"atom": "Hf178", "bonds_angstrom": {"F236": 1.977, "O203": 1.979, "O111": 2.108, "O170": 2.117, "F235": 2.231, "O171": 2.235, "O192": 2.266}, "iao_charge": 1.71, "iao_charge_in_the_clean_stack": 1.65}], "distances_across_the_defect_angstrom": {"Si99–Hf178": 3.61}, "new_bonds_angstrom": {"Si99–F235": 1.68, "Hf178–F235": 2.23, "Hf178–F236": 1.98}, "largest_move_of_a_host_atom_angstrom": {"within 5 Å": 0.24, "beyond": 0.15}, "included_correction_for_periodic_images_eV": 0.0, "near_atoms_angstrom": {"F235": [0.31, -0.97, 0.18], "F236": [-0.44, 1.36, -0.2], "Hf178": [0.3, 0.8, 1.55], "Si99": [-0.63, -1.44, -1.13], "O111": [2.05, 1.53, 0.62], "O171": [-1.3, -0.6, 2.26], "Si96": [-1.89, 0.23, -2.14], "O106": [-1.68, -2.49, -0.47], "O203": [1.66, -0.16, 2.63], "O170": [-1.25, 2.07, 2.23], "Si100": [2.62, 1.94, -0.84], "Si89": [0.95, -2.6, -2.32], "O115": [-3.49, 1.01, 0.85], "O192": [1.01, 2.73, 2.49], "Si83": [-0.46, 1.57, -3.48], "Si91": [1.0, 2.97, -2.24], "Si104": [-3.72, 0.96, -0.77], "H108": [-1.08, 3.82, -0.03], "O227": [-0.32, -3.24, 2.45], "O109": [2.17, -3.58, 0.68], "Si97": [-0.29, 4.5, -1.07]}}], "higher_forms_with_the_passivant": {"charge 0": {"r²SCAN": [{"eV_higher": 0.49, "net_spin_moment_mu_B": 0, "new_bonds_angstrom": {"Si99–F235": 1.68, "Hf178–F235": 2.24, "Hf178–F236": 1.92}}, {"eV_higher": 0.72, "net_spin_moment_mu_B": 0, "new_bonds_angstrom": {"Si99–F236": 1.68, "Hf178–F235": 1.95, "Hf178–F236": 2.18}, "broken_bonds_angstrom": {"O111–Hf196": 2.95}}]}}, "run_times": ["r²SCAN relaxation in our DFT code, 16 runs (233 to 234 atoms): 97 to 562 s each on 16 vCPUs (AMD EPYC, Intel Xeon).", "search of the defect's forms with the learned potential PET-MAD, 6 runs (233 to 235 atoms): 206 to 486 s each on 16 vCPUs (AMD EPYC, Intel Xeon).", "r²SCAN single point with a search for lower states in our DFT code, 3 runs (233 to 234 atoms): 191 to 498 s each on 16 vCPUs (AMD EPYC).", "r²SCAN rough single points on the proposed forms in our DFT code, 13 runs (233 to 235 atoms): 43 to 287 s each on 16 vCPUs (AMD EPYC, Intel Xeon, Intel Xeon 6975P-C).", "relaxations with a learned potential, and not DFT, 8 runs (233 to 235 atoms): 3 to 11 s each on one shared H100.", "HSE06 relaxation in our DFT code, 3 runs (233 to 234 atoms): 419 to 582 s each on 16 vCPUs (AMD EPYC).", "HSE06 single point with a search for lower states in our DFT code (234 atoms): 46 s on one H200.", "HSE06 relaxation in our DFT code, 3 runs (233 to 235 atoms): 18 to 28 s each on one H100.", "HSE06 single point with a search for lower states in our DFT code, 5 runs (233 to 235 atoms): 49 to 51 s each on one H100.", "HISS single point with a search for lower states in our DFT code, 2 runs (233 atoms): 65 to 69 s each on one H200.", "HISS single point with a search for lower states in our DFT code, 3 runs (233 to 235 atoms): 67 to 94 s each on one H100.", "TASK single point with a search for lower states in our DFT code, 4 runs (233 to 234 atoms): 209 to 313 s each on 16 vCPUs (AMD EPYC).", "r²SCAN relaxation in our DFT code, 18 runs (235 atoms): 12 to 19 s each on one H100.", "r²SCAN single point with a search for lower states in our DFT code, 2 runs (235 atoms): 16 s each on one H100."]}